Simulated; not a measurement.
{"title": "Selective deposition: MoO₂Br₂ [dibromodioxomolybdenum] on a layer of the inhibitor SiMe₃(NMe₂) [(dimethylamino)trimethylsilane] on amorphous SiO₂ with 4.1 OH per nm²", "layer": {"each_molecule_binds_by": "SiMe₃(NMe₂) + H* → SiC₃H₉* + C₂H₇N", "molecules_in_the_full_cell": 4, "molecules_per_nm2": 2.8, "note": "The layer is taken as given here, whether or not it would form and last at a process's temperature."}, "notation": "A star marks what is bound to the surface, and an inhibitor's group is written as its formula in square brackets.", "series": [{"series": "Selective deposition: MoO₂Br₂ [dibromodioxomolybdenum] on a layer of SiMe₃(NMe₂) [(dimethylamino)trimethylsilane] on each surface", "what_changes": "the surface"}, {"series": "Selective deposition: each precursor on a layer of SiMe₃(NMe₂) [(dimethylamino)trimethylsilane] on amorphous SiO₂ with 4.1 OH per nm²", "what_changes": "the precursor"}, {"series": "Selective deposition: MoO₂Br₂ [dibromodioxomolybdenum] on a layer of each inhibitor on amorphous SiO₂ with 4.1 OH per nm²", "what_changes": "the inhibitor"}], "method": {"slab": "The slab was cut from a glass that the learned potential PET-MAD-S 1.6 quenched from the melt, and that r²SCAN+rVV10 relaxed to zero stress. Its lower part is held, and the cut bonds there are capped with H or OH. That potential chose which silanols to condense, and annealed the top, and r²SCAN+rVV10 then chose among several forms. Learned potentials proposed the layer's packing. For this record DFT relaxed all but the 34 held atoms of the slab's 149 (Si₃₃C₁₂H₄₄O₆₀), in a periodic cell of 12.05 by 12.04 Å at 91° (1.45 nm²) that is 27.5 Å high. Those atoms and that height are the full layer's.", "dft": "Plane-wave PAW DFT, with a cutoff of 540 eV (around which the plane waves fade out), the Γ point alone, Gaussian smearing of 0.01 eV and a dipole correction. Each gas is one molecule in a box, at the same cutoff. Structures were converged on r²SCAN+rVV10's own forces, to 0.05 eV/Å, or at worst 0.1, unless a doubt says otherwise, by our optimiser, in which a learned potential only chooses the next point. Each energy is then a single point with a search for lower electronic states, magnetic ones included. The values in HSE06-D3(BJ), optB88-vdW, rev-vdW-DF2 and ωB97M-V are such single points on r²SCAN+rVV10's structures, and not those methods' own minima or saddles.", "search": "The structures were proposed by the potential PET-MAD (PET-MAD-S 1.6, learned from r²SCAN without spin), with D3(BJ) added. For binding, the whole precursor was dropped on the layer from up to 32 starts, and the lowest were briefly annealed with the layer. A reaction's own start counts as bound too, unless the potential's way in to it has a hump that would hinder it. A lower start behind such a hump is noted, or listed as a reaction if it binds by over 1.8 eV. Each search's energies count from the lowest, in DFT, of a few forms of the layer alone, among them any lower one that it had itself made. These reactions were searched, unless a note says otherwise: the sort that is fastest on the clean face and up to two others, at the roomiest places that the layer leaves, and the likeliest of a few sorts of attack on the inhibitor. For each, the precursor was lowered into the layer from up to 32 starts, held with its bonds half made, and annealed. The lowest structures were climbed to saddles, or scanned along those bonds. Where the top was low, the precursor was also drawn back out by stages, to look for a higher point on its way in. DFT then converged the best path's top and its products, but didn't follow the path between them. A saddle has a negative curvature in DFT along the reacting bonds, and may have soft unstable motions besides. Where none was reached, the top is a structure that springs held, without the springs' energy, which can lie above or below the true saddle. Where the way in has a top too, the values are for the one whose free energy at 500 K is estimated to be higher, and each rate takes whichever is higher by its own method and temperature. A second learned potential also annealed some of the best structures, and its structure is used where DFT found that clearly lower. A lower pose or path, or another reaction altogether, may exist.", "states": "All of these are r²SCAN+rVV10's, unless a key names another method. An atom's number is its place in the cell, and a bonded neighbour is any atom within about 1.3 times the sum of the covalent radii, which at a saddle can be a mere contact. Energies count from the surface before the step, with any arriving gas far away. A slab's gap and edges are those of the whole thin slab at its k-points, surface states and underside included, so they aren't the material's own. The dipole is the whole cell's, and is positive where its positive end is on top. The room above a site is the mean distance to the inhibitors' nearest heavy atom from points 1.5, 3 and 4.5 Å above it, each counted up to 6 Å. Positions are those of the precursor and the atoms that hold it, with the vacuum along +z.", "rates": "Rates are by transition-state theory, from each named method's energies on r²SCAN+rVV10's structures, with a value for each temperature. The spread is the range of the methods' logarithms. rev-vdW-DF2 and optB88-vdW are close kin, so their agreement shows little. Gases are ideal, with their translation, rigid rotation, symmetry number and spin. Calculated vibrations are r²SCAN+rVV10's harmonic ones, of the whole molecule and of the surface's light atoms that it engages. A small imaginary one counts as real, and any under 50 cm⁻¹ is raised to that. Vibrations from the clean face are r²SCAN+rVV10's harmonic ones for the same sort of state without the inhibitor, so they leave out any entropy that crowding takes. Estimated vibrations come from a rule of ours, which turns a gas's rigid motions into soft vibrations and is fitted to calculated ones, so their prefactors are only typical ones. On 919 calculated states, most of them outside that fit, it misses the free energy's thermal part by 12% on average (about 13-fold in a rate at 280 °C), and by far more with bulky ligands, so it's shifted to match a like calculated state where there is one. Every site is taken to cover 0.2 nm², to match the calculated one, to ignore its neighbours and to trap each molecule that strikes it while it's empty. Desorption follows from that by detailed balance. “At once” marks a constant over kT/h, about 10¹³ s⁻¹, where this theory fails and no spread is given. A reaction's rate is how fast an unreacted site is converted for good, if that were its only reaction. A product can fall back until its by-product leaves, or until a further step uses it up, which is assumed to take a second. Only the time that a site spends unreacted is counted, so a rate can exceed that step's. The rate includes the wait for a molecule, so it can't exceed the collisions, and methods that all reach that limit may still differ on the barrier. Tunnelling, other conformers and a weakly bound molecule's free gliding are left out, so the spread isn't the whole error. These are single steps on an ideal face, and not rates of growth."}, "known_errors": ["This method's transition states missed our check against measurements: r²SCAN+rVV10 put 18 of 19, mostly of small molecules on silicon and metals, lower against the gas than experiments do, and was off by 0.38 eV on average (76% of their mean size, or 3.7 decades in a rate at 250 °C), and rev-vdW-DF2 by 0.30 eV (59%). A second check judged r²SCAN+rVV10's mean errors by pass marks that we fixed beforehand. Its measurements are mostly of small molecules, and its desorptions mostly of weakly bound ones, near 200 K. The 55 free-energy barriers to desorption from metals were 22% off, mostly too high, which passes, but is no better than guessing one value for all (rev-vdW-DF2 was 30% off, mostly too low, and misses). Without Au and Ag r²SCAN+rVV10's error is 32%, which would miss. The 31 on bare oxides and graphite were 18% off, which passes (rev-vdW-DF2 was 29% off, and misses). The 20 prefactors of desorption were 1.5 decades off, mostly too high, which only just passes, but is no better than guessing one value for all. The 16 free-energy barriers to a first reaction on metals were 26% off, mostly too low, which misses (rev-vdW-DF2 was 26% off, mostly too low, and misses). The 14 free-energy barriers to a layer's decomposition on metals were 51% off, mostly too high, which misses, and is no better than guessing one value for all (rev-vdW-DF2 was 50% off, and misses). The worst was four times too high, in a perfect layer that left its fragments no free site, and 3 more layers gave no value. The 10 chances that a precursor reacts at a collision were 4.2 decades off, too high in 8, which misses, and is no better than guessing one value for all (rev-vdW-DF2 was 4.0 decades off, too high in 8, and misses). About half of those references are our estimates from the dose that saturates a face, whereas the calculation is for its best site. The 12 chances that H₂ or CH₄ reacts at a collision with a metal were 1.6 decades off, too high in 12, which passes (rev-vdW-DF2 was 1.0 decades off, too high in 10, and passes). The 43 full layers' densities were 27% off, which misses. On metals the outcome was right for 42 of 43 molecules that react on heating, and 18 of 27 that leave whole, which misses. Another 5 of its slowest cases hadn't ended. No rate was checked for a precursor of Mo, Ru or Hf, on a native oxide, or for any precursor on a layer.", "The layer is one packing in a small periodic cell, on an ideal slab, and a missing molecule repeats in every cell. A real layer has a range of gaps, and boundaries and dirt, and can spread aside to make room. A co-reactant can also change it, as by hydrolysing a silane's remaining ligands. So these numbers don't say whether a real film grows. No barrier in a layer has been checked against a measurement.", "Forty cases on layers were searched again, from another seed and with twice the effort. In r²SCAN+rVV10, 76 bound states moved by 0.06 eV on average (5% of the binding), and three were lower by 0.2 to 0.9 eV. 126 reactions' tops moved by 0.15 eV (13% of their mean distance from the gas's level): 12 were lower by 0.2 to 1.3 eV, and 14 higher by 0.2 to 1.0. So the fastest rate at 250 °C moved over a hundredfold on 17 of 75 faces. Both searches share their potentials and their rules for sites, and can miss the same path.", "Outside the rates, energies are electronic ones, extrapolated to no smearing, with no zero-point, thermal or entropy terms and no spin–orbit coupling. They hold for this slab and coverage, and the slab's size wasn't varied for this case.", "These are calculated steps on ideal slabs, and no forecast of whether or where a film grows, even where the methods agree. A rule that we built on such steps called 22 of 50 published cases of selective deposition rightly (44%), where always saying “no selectivity” gets 25.", "The SiO₂ slab isn't in its lowest form. The values here count from the slab as it was prepared, unless they say otherwise."], "doubts": ["This is one patch of 1.5 nm² of one glass, whose sites differ from each other and from other patches'. It has strained small rings, and hollows about 5 Å deep."], "on_the_full_layer": {"the_layer_alone": {"room_above_the_roomiest_site_Å": 3.2, "gap_eV": {"r²SCAN+rVV10": 5.7, "HSE06-D3(BJ)": 6.59}, "band_edges_from_the_vacuum_eV": {"r²SCAN+rVV10": {"highest_filled": -6.93, "lowest_empty": -1.22}, "HSE06-D3(BJ)": {"highest_filled": -7.57, "lowest_empty": -0.97}}, "dipole_e_Å": 0.06}, "binding": {"value": {"quantity": "adsorption energy of the whole precursor, which is negative where it binds", "eV": {"r²SCAN+rVV10": -0.46, "HSE06-D3(BJ)": -0.64, "optB88-vdW": -0.59, "rev-vdW-DF2": -0.37, "ωB97M-V": -0.51}, "agreement": "The slab's 5 methods with dispersion agree on the sign, and span 0.27 eV, or 59% of r²SCAN+rVV10's value."}, "held_by": "no bond or hydrogen bond, going by distances", "shortest_distances_Å": {"its Mo to an inhibitor's H": 3.23}, "height_of_its_Mo_above_the_undisturbed_layer's_highest_heavy_atom_Å": 0.7, "bader_charge_of_the_bound_molecule_e": -0.01}, "reactions": [{"sort": "exchange of its Br with the face's O–H", "equation": "O–H* + MoO₂Br₂ → O–MoO₂Br* + HBr", "outcome": "DFT converged a saddle, which in the learned potential leads from the whole precursor to the products. On the way in between the inhibitors, the potential found no hump that lay above both its own top of the reaction and a level 1.1 eV under the gas.", "values": [{"quantity": "energy of the saddle, from the layer and the gas apart", "eV": {"r²SCAN+rVV10": 0.85, "HSE06-D3(BJ)": 0.77, "optB88-vdW": 0.84, "rev-vdW-DF2": 1.14, "ωB97M-V": 0.79}, "agreement": "The slab's 5 methods with dispersion agree on the sign, and span 0.37 eV, or 44% of r²SCAN+rVV10's value."}, {"quantity": "barrier, from the bound precursor to the saddle", "eV": {"r²SCAN+rVV10": 1.32, "HSE06-D3(BJ)": 1.41, "optB88-vdW": 1.43, "rev-vdW-DF2": 1.51, "ωB97M-V": 1.3}, "agreement": "The slab's 5 methods with dispersion span 0.21 eV, or 16% of r²SCAN+rVV10's value."}, {"quantity": "that top less the same reaction's on the clean face, each from its own reactants apart, in its own cell and at its own best site, which needn't be the same one", "eV": {"r²SCAN+rVV10": 0.9, "HSE06-D3(BJ)": 0.83, "optB88-vdW": 0.84, "rev-vdW-DF2": 0.99, "ωB97M-V": 0.77}, "agreement": "The slab's 5 methods with dispersion agree on the sign, and span 0.22 eV, or 24% of r²SCAN+rVV10's value."}, {"quantity": "reaction energy with all the products on the surface, from the layer and the gas apart", "eV": {"r²SCAN+rVV10": 0.13, "HSE06-D3(BJ)": -0.01, "optB88-vdW": 0.08, "rev-vdW-DF2": 0.37, "ωB97M-V": -0.04}, "agreement": "The slab's 5 methods with dispersion disagree on the sign, and span 0.41 eV, or 315% of r²SCAN+rVV10's value."}, {"quantity": "reaction energy with its last product in the gas, from the layer and the gas apart", "eV": {"r²SCAN+rVV10": 0.4, "HSE06-D3(BJ)": 0.3, "optB88-vdW": 0.39, "rev-vdW-DF2": 0.62, "ωB97M-V": 0.22}, "agreement": "The slab's 5 methods with dispersion agree on the sign, and span 0.40 eV, or 100% of r²SCAN+rVV10's value."}], "states": [{"state": "the reaction's top", "energy_eV": 0.85, "lengths_Å": {"H93–Br154": 1.64, "Mo150–O92": 1.99, "O92–H93": 1.26, "Mo150–Br154": 3.21}, "height_of_its_Mo_above_the_undisturbed_layer's_highest_heavy_atom_Å": -2.9, "bonded_neighbours_Å": {"O92": "H93 1.26, Si72 1.67, Mo150 1.99", "H93": "O92 1.26, Br154 1.64", "Mo150": "O152 1.67, O151 1.67, O92 1.99, Br153 2.41", "Br154": "H93 1.64"}, "bader_charges_e": {"O92": -1.39, "H93": 0.46, "Mo150": 2.47, "Br154": -0.5}, "gap_eV": {"r²SCAN+rVV10": 2.69, "HSE06-D3(BJ)": 3.6}, "dipole_e_Å": -0.03}, {"state": "the products on the surface", "energy_eV": 0.13, "lengths_Å": {"H93–Br154": 1.43, "Mo150–O92": 1.88, "O92–H93": 6.18, "Mo150–Br154": 5.97}, "height_of_its_Mo_above_the_undisturbed_layer's_highest_heavy_atom_Å": -3.1, "bonded_neighbours_Å": {"O92": "Si72 1.65, Mo150 1.88", "H93": "Br154 1.43", "Mo150": "O152 1.68, O151 1.68, O92 1.88, Br153 2.42", "Br154": "H93 1.43"}, "bader_charges_e": {"O92": -1.38, "H93": 0.17, "Mo150": 2.51, "Br154": -0.19}, "gap_eV": {"r²SCAN+rVV10": 3.31, "HSE06-D3(BJ)": 4.28}, "dipole_e_Å": 0.15}, {"state": "the surface without what leaves", "energy_eV": 0.4, "lengths_Å": {"Mo150–O92": 1.88}, "height_of_its_Mo_above_the_undisturbed_layer's_highest_heavy_atom_Å": -3.1, "bonded_neighbours_Å": {"O92": "Si72 1.65, Mo150 1.88", "Mo150": "O152 1.67, O151 1.68, O92 1.88, Br153 2.42"}, "bader_charges_e": {"O92": -1.38, "Mo150": 2.51}, "gap_eV": {"r²SCAN+rVV10": 3.25, "HSE06-D3(BJ)": 4.21}, "dipole_e_Å": 0.28}], "positions_Å": {"the reaction's top": "Si72 8.59 5.63 14.49; O92 7.35 5.81 15.58; H93 7.65 6.03 16.78; Mo150 5.63 6.81 15.66; O151 4.88 6.28 14.26; O152 6.03 8.39 15.33; Br153 3.80 6.93 17.23; Br154 7.47 6.66 18.28"}}, {"sort": "an attack across the Si–O bond that anchors the inhibitor", "equation": "O–[C₃H₉Si]* + MoO₂Br₂ → O–MoOBr₂(O[C₃H₉Si])*"}], "not_searched": ["The clean face's reaction O–H* + MoO₂Br₂ → O–MoOBr₂(OH)* wasn't searched here."], "rates": {"celsius": [250, 400, 550], "gas_pressure_Pa": 10, "log10_collisions_with_a_site_per_second": [4.1, 4.1, 4.0], "the_whole_molecule": {"vibrations": "estimated", "entropy_of_adsorption_J_per_mol_K_at_400_C_and_1_bar": -175, "desorption": {"log10_rate_constant_per_second": {"r²SCAN+rVV10": ["at once", "at once", "at once"], "rev-vdW-DF2": ["at once", "at once", "at once"], "optB88-vdW": [12.7, "at once", "at once"], "HSE06-D3(BJ)": [12.2, "at once", "at once"], "ωB97M-V": ["at once", "at once", "at once"]}}, "log10_share_of_sites_taken_if_it_did_not_react": {"r²SCAN+rVV10": [-9.7, -10.5, -11.0], "rev-vdW-DF2": [-10.6, -11.2, -11.6], "optB88-vdW": [-8.5, -9.6, -10.2], "HSE06-D3(BJ)": [-8.0, -9.2, -9.9], "ωB97M-V": [-9.3, -10.2, -10.7], "spread": [2.6, 2.0, 1.7]}}, "reactions": [{"equation": "O–H* + MoO₂Br₂ → O–MoO₂Br* + HBr", "vibrations": "calculated and from the clean face and estimated", "over_its_transition_state_from_the_bound_molecule": {"log10_prefactor_per_second_at_400_C": 11.9, "arrhenius_activation_energy_eV_at_400_C": {"r²SCAN+rVV10": 1.17, "rev-vdW-DF2": 1.37, "optB88-vdW": 1.29, "HSE06-D3(BJ)": 1.27, "ωB97M-V": 1.16}, "log10_rate_constant_per_second": {"r²SCAN+rVV10": [0.6, 3.1, 4.7], "rev-vdW-DF2": [-1.2, 1.7, 3.6], "optB88-vdW": [-0.5, 2.3, 4.0], "HSE06-D3(BJ)": [-0.3, 2.4, 4.2], "ωB97M-V": [0.8, 3.3, 4.9], "spread": [2.0, 1.6, 1.3]}}, "log10_reverse_rate_constant_per_second": {"r²SCAN+rVV10": [4.9, 6.3, 7.2], "rev-vdW-DF2": [4.4, 5.9, 6.9], "optB88-vdW": [4.4, 5.9, 6.9], "HSE06-D3(BJ)": [4.3, 5.9, 6.8], "ωB97M-V": [3.8, 5.5, 6.5], "spread": [1.1, 0.8, 0.7]}, "desorption_of_its_by_product": {"log10_rate_constant_per_second": {"r²SCAN+rVV10": ["at once", "at once", "at once"], "rev-vdW-DF2": ["at once", "at once", "at once"], "optB88-vdW": [12.6, 13.1, "at once"], "HSE06-D3(BJ)": [12.7, "at once", "at once"], "ωB97M-V": ["at once", "at once", "at once"]}}, "log10_chance_that_a_colliding_molecule_reacts_before_it_leaves": {"r²SCAN+rVV10": [-13.3, -11.5, -10.3], "rev-vdW-DF2": [-16.0, -13.6, -12.0], "optB88-vdW": [-13.2, -11.4, -10.2], "HSE06-D3(BJ)": [-12.5, -10.8, -9.8], "ωB97M-V": [-12.6, -11.0, -9.9], "spread": [3.5, 2.8, 2.2]}, "log10_rate_per_site_per_second_if_it_were_the_only_reaction": {"r²SCAN+rVV10": [-9.1, -7.4, -6.2], "rev-vdW-DF2": [-11.9, -9.5, -8.0], "optB88-vdW": [-9.0, -7.3, -6.2], "HSE06-D3(BJ)": [-8.3, -6.8, -5.7], "ωB97M-V": [-8.5, -6.9, -5.8], "spread": [3.6, 2.7, 2.3]}}, {"equation": "O–[C₃H₉Si]* + MoO₂Br₂ → O–MoOBr₂(O[C₃H₉Si])*, where the inhibitor's group is in square brackets", "note": "By r²SCAN+rVV10 at 400 °C its product mostly falls back, so its rate rests on the assumed further step, and would be higher if that is quicker.", "vibrations": "estimated", "over_its_transition_state_from_the_bound_molecule": {"log10_prefactor_per_second_at_400_C": 11.9, "log10_rate_constant_per_second": {"r²SCAN+rVV10": [-2.5, 0.7, 2.7], "rev-vdW-DF2": [-3.6, -0.2, 2.1], "optB88-vdW": [-3.4, 0.0, 2.2], "HSE06-D3(BJ)": [-4.4, -0.8, 1.5], "ωB97M-V": [-2.7, 0.6, 2.6], "spread": [1.9, 1.5, 1.2]}}, "log10_rate_per_site_per_second_if_it_were_the_only_reaction": {"r²SCAN+rVV10": [-12.3, -11.9, -12.3], "rev-vdW-DF2": [-14.3, -13.7, -13.8], "optB88-vdW": [-12.1, -12.0, -12.5], "HSE06-D3(BJ)": [-12.5, -11.5, -12.0], "ωB97M-V": [-12.1, -12.1, -12.5], "spread": [2.2, 2.2, 1.8]}}]}}, "on_the_layer_with_one_molecule_missing": {"the_layer_alone": {"room_above_the_roomiest_site_Å": 4.3, "gap_eV": {"r²SCAN+rVV10": 5.64, "HSE06-D3(BJ)": 6.53}, "band_edges_from_the_vacuum_eV": {"r²SCAN+rVV10": {"highest_filled": -7.07, "lowest_empty": -1.43}, "HSE06-D3(BJ)": {"highest_filled": -7.71, "lowest_empty": -1.18}}, "dipole_e_Å": -0.1}, "binding": {"value": {"quantity": "adsorption energy of the whole precursor, which is negative where it binds", "eV": {"r²SCAN+rVV10": -0.55, "HSE06-D3(BJ)": -0.72, "optB88-vdW": -0.69, "rev-vdW-DF2": -0.47, "ωB97M-V": -0.57}, "agreement": "The slab's 5 methods with dispersion agree on the sign, and span 0.25 eV, or 45% of r²SCAN+rVV10's value."}, "held_by": "no bond or hydrogen bond, going by distances", "shortest_distances_Å": {"its O to the face's Si": 3.19}, "height_of_its_Mo_above_the_undisturbed_layer's_highest_heavy_atom_Å": 0.1, "bader_charge_of_the_bound_molecule_e": 0.0}, "reactions": [{"sort": "exchange of its Br with the face's O–H", "equation": "O–H* + MoO₂Br₂ → O–MoO₂Br* + HBr", "outcome": "DFT converged a saddle, which in the learned potential leads from the whole precursor to the products. On the way in between the inhibitors, the potential found no hump that lay above both its own top of the reaction and a level 1.1 eV under the gas.", "values": [{"quantity": "energy of the saddle, from the layer and the gas apart", "eV": {"r²SCAN+rVV10": 0.26, "HSE06-D3(BJ)": 0.19, "optB88-vdW": 0.17, "rev-vdW-DF2": 0.38, "ωB97M-V": 0.33}, "agreement": "The slab's 5 methods with dispersion agree on the sign, and span 0.21 eV, or 81% of r²SCAN+rVV10's value."}, {"quantity": "barrier, from the bound precursor to the saddle", "eV": {"r²SCAN+rVV10": 0.8, "HSE06-D3(BJ)": 0.91, "optB88-vdW": 0.86, "rev-vdW-DF2": 0.86, "ωB97M-V": 0.9}, "agreement": "The slab's 5 methods with dispersion span 0.11 eV, or 14% of r²SCAN+rVV10's value."}, {"quantity": "that top less the same reaction's on the clean face, each from its own reactants apart, in its own cell and at its own best site, which needn't be the same one", "eV": {"r²SCAN+rVV10": 0.31, "HSE06-D3(BJ)": 0.25, "optB88-vdW": 0.16, "rev-vdW-DF2": 0.23, "ωB97M-V": 0.31}, "agreement": "The slab's 5 methods with dispersion agree on the sign, and span 0.15 eV, or 48% of r²SCAN+rVV10's value."}, {"quantity": "reaction energy with all the products on the surface, from the layer and the gas apart", "eV": {"r²SCAN+rVV10": -0.19, "HSE06-D3(BJ)": -0.31, "optB88-vdW": -0.32, "rev-vdW-DF2": -0.07, "ωB97M-V": -0.23}, "agreement": "The slab's 5 methods with dispersion agree on the sign, and span 0.25 eV, or 132% of r²SCAN+rVV10's value."}, {"quantity": "reaction energy with its last product in the gas, from the layer and the gas apart", "eV": {"r²SCAN+rVV10": 0.21, "HSE06-D3(BJ)": 0.1, "optB88-vdW": 0.09, "rev-vdW-DF2": 0.26, "ωB97M-V": 0.12}, "agreement": "The slab's 5 methods with dispersion agree on the sign, and span 0.17 eV, or 81% of r²SCAN+rVV10's value."}], "states": [{"state": "the reaction's top", "energy_eV": 0.26, "lengths_Å": {"H98–Br142": 1.63, "Mo138–O97": 2.04, "O97–H98": 1.3, "Mo138–Br142": 3.02}, "height_of_its_Mo_above_the_undisturbed_layer's_highest_heavy_atom_Å": -0.7, "bonded_neighbours_Å": {"O97": "Si79 1.66, Mo138 2.04", "H98": "Br142 1.63", "Mo138": "O139 1.67, O140 1.68, O97 2.04, Br141 2.41, Br142 3.02", "Br142": "H98 1.63, Mo138 3.02"}, "bader_charges_e": {"O97": -1.39, "H98": 0.45, "Mo138": 2.48, "Br142": -0.48}, "gap_eV": {"r²SCAN+rVV10": 3.0, "HSE06-D3(BJ)": 3.94}, "dipole_e_Å": -0.48}, {"state": "the products on the surface", "energy_eV": -0.19, "lengths_Å": {"H98–Br142": 1.46, "Mo138–O97": 1.91, "O97–H98": 2.72, "Mo138–Br142": 3.47}, "height_of_its_Mo_above_the_undisturbed_layer's_highest_heavy_atom_Å": -0.8, "bonded_neighbours_Å": {"O97": "Si79 1.63, Mo138 1.91", "H98": "Br142 1.46", "Mo138": "O139 1.68, O140 1.68, O97 1.91, Br141 2.41", "Br142": "H98 1.46"}, "bader_charges_e": {"O97": -1.39, "H98": 0.25, "Mo138": 2.52, "Br142": -0.26}, "gap_eV": {"r²SCAN+rVV10": 3.47, "HSE06-D3(BJ)": 4.41}, "dipole_e_Å": -0.51}, {"state": "the surface without what leaves", "energy_eV": 0.21, "lengths_Å": {"Mo138–O97": 1.89}, "height_of_its_Mo_above_the_undisturbed_layer's_highest_heavy_atom_Å": -0.8, "bonded_neighbours_Å": {"O97": "Si79 1.64, Mo138 1.89", "Mo138": "O139 1.68, O140 1.68, O97 1.89, Br141 2.40"}, "bader_charges_e": {"O97": -1.36, "Mo138": 2.52}, "gap_eV": {"r²SCAN+rVV10": 3.3, "HSE06-D3(BJ)": 4.23}, "dipole_e_Å": -0.28}], "positions_Å": {"the reaction's top": "Si79 11.23 6.60 14.87; O97 11.47 5.55 16.12; H98 10.51 5.61 17.00; Mo138 12.83 6.19 17.49; O139 13.08 4.95 18.58; O140 14.21 6.17 16.52; Br141 13.07 8.24 18.72; Br142 9.96 6.16 18.43"}}, {"sort": "an attack across the Si–O bond that anchors the inhibitor", "equation": "O–[C₃H₉Si]* + MoO₂Br₂ → O–MoO₂Br* + [C₃H₉Si]Br"}], "not_searched": ["The clean face's reaction O–H* + MoO₂Br₂ → O–MoOBr₂(OH)* wasn't searched here."], "rates": {"celsius": [250, 400, 550], "gas_pressure_Pa": 10, "log10_collisions_with_a_site_per_second": [4.1, 4.1, 4.0], "the_whole_molecule": {"vibrations": "estimated", "entropy_of_adsorption_J_per_mol_K_at_400_C_and_1_bar": -175, "desorption": {"log10_rate_constant_per_second": {"r²SCAN+rVV10": ["at once", "at once", "at once"], "rev-vdW-DF2": ["at once", "at once", "at once"], "optB88-vdW": [11.7, 12.9, "at once"], "HSE06-D3(BJ)": [11.4, 12.7, "at once"], "ωB97M-V": [12.8, "at once", "at once"]}}, "log10_share_of_sites_taken_if_it_did_not_react": {"r²SCAN+rVV10": [-8.9, -9.9, -10.5], "rev-vdW-DF2": [-9.6, -10.4, -10.9], "optB88-vdW": [-7.5, -8.8, -9.6], "HSE06-D3(BJ)": [-7.3, -8.6, -9.4], "ωB97M-V": [-8.7, -9.7, -10.3], "spread": [2.3, 1.8, 1.5]}}, "reactions": [{"equation": "O–H* + MoO₂Br₂ → O–MoO₂Br* + HBr", "vibrations": "calculated and from the clean face and estimated", "over_its_transition_state_from_the_bound_molecule": {"log10_prefactor_per_second_at_400_C": 12.7, "arrhenius_activation_energy_eV_at_400_C": {"r²SCAN+rVV10": 0.66, "rev-vdW-DF2": 0.72, "optB88-vdW": 0.72, "HSE06-D3(BJ)": 0.77, "ωB97M-V": 0.76}, "log10_rate_constant_per_second": {"r²SCAN+rVV10": [6.3, 7.7, 8.6], "rev-vdW-DF2": [5.8, 7.3, 8.3], "optB88-vdW": [5.8, 7.3, 8.3], "HSE06-D3(BJ)": [5.2, 6.9, 8.0], "ωB97M-V": [5.4, 7.0, 8.1], "spread": [1.1, 0.8, 0.6]}}, "log10_reverse_rate_constant_per_second": {"r²SCAN+rVV10": [8.3, 9.1, 9.6], "rev-vdW-DF2": [8.1, 9.0, 9.6], "optB88-vdW": [7.9, 8.8, 9.4], "HSE06-D3(BJ)": [7.7, 8.6, 9.3], "ωB97M-V": [7.1, 8.2, 8.9], "spread": [1.2, 0.9, 0.7]}, "desorption_of_its_by_product": {"log10_prefactor_per_second_at_400_C": 14.7, "arrhenius_activation_energy_eV_at_400_C": {"r²SCAN+rVV10": 0.29, "rev-vdW-DF2": 0.23, "optB88-vdW": 0.31, "HSE06-D3(BJ)": 0.3, "ωB97M-V": 0.25}, "log10_rate_constant_per_second": {"r²SCAN+rVV10": [11.8, 12.5, 12.9], "rev-vdW-DF2": [12.5, 13.0, "at once"], "optB88-vdW": [11.7, 12.4, 12.8], "HSE06-D3(BJ)": [11.8, 12.4, 12.8], "ωB97M-V": [12.3, 12.8, 13.2], "spread": [0.8, 0.6, null]}}, "log10_chance_that_a_colliding_molecule_reacts_before_it_leaves": {"r²SCAN+rVV10": [-6.8, -6.2, -5.9], "rev-vdW-DF2": [-8.0, -7.2, -6.6], "optB88-vdW": [-5.9, -5.6, -5.3], "HSE06-D3(BJ)": [-6.1, -5.8, -5.5], "ωB97M-V": [-7.4, -6.8, -6.3], "spread": [2.1, 1.6, 1.3]}, "log10_rate_per_site_per_second_if_it_were_the_only_reaction": {"r²SCAN+rVV10": [-2.6, -2.2, -1.8], "rev-vdW-DF2": [-3.9, -3.1, -2.6], "optB88-vdW": [-1.7, -1.5, -1.3], "HSE06-D3(BJ)": [-2.0, -1.7, -1.4], "ωB97M-V": [-3.3, -2.7, -2.3], "spread": [2.2, 1.6, 1.3]}}, {"equation": "O–[C₃H₉Si]* + MoO₂Br₂ → O–MoO₂Br* + [C₃H₉Si]Br, where the inhibitor's group is in square brackets", "vibrations": "estimated", "over_its_transition_state_from_the_bound_molecule": {"log10_prefactor_per_second_at_400_C": 12.7, "log10_rate_constant_per_second": {"r²SCAN+rVV10": [-2.0, 1.3, 3.4], "rev-vdW-DF2": [-3.4, 0.2, 2.5], "optB88-vdW": [-3.0, 0.5, 2.7], "HSE06-D3(BJ)": [-3.6, 0.0, 2.3], "ωB97M-V": [-0.9, 2.1, 4.0], "spread": [2.7, 2.1, 1.7]}}, "log10_rate_per_site_per_second_if_it_were_the_only_reaction": {"r²SCAN+rVV10": [-10.9, -8.6, -7.1], "rev-vdW-DF2": [-13.0, -10.3, -8.4], "optB88-vdW": [-10.5, -8.3, -6.8], "HSE06-D3(BJ)": [-10.9, -8.6, -7.1], "ωB97M-V": [-9.6, -7.6, -6.3], "spread": [3.4, 2.7, 2.1]}}]}}, "run_times": ["annealing of the layer with the learned potential PET-MAD and D3(BJ), 2 runs (137 to 149 atoms): 374 to 556 s each on 16 vCPUs (AMD EPYC).", "search for the precursor's poses on the layer with the learned potential PET-MAD and D3(BJ), 2 runs (142 to 154 atoms): 588 to 672 s each on 16 vCPUs (AMD EPYC).", "search for the precursor's reaction in the layer with the learned potential PET-MAD and D3(BJ), 4 runs (142 to 154 atoms): 1,701 to 2,680 s each on 16 vCPUs (AMD EPYC).", "r²SCAN+rVV10 relaxation of a molecule in the DFT code, with the learned potential PET-MAD choosing the steps, 3 runs (2 to 14 atoms): 19 to 60 s each on 8 vCPUs (AMD EPYC, Intel Xeon).", "r²SCAN+rVV10 single point of a molecule in the DFT code, with a search for lower electronic states, 3 runs (2 to 14 atoms): 16 to 58 s each on 8 vCPUs (AMD EPYC, Intel Xeon).", "r²SCAN+rVV10 relaxation, with the learned potential PET-MAD choosing the steps, 19 runs (128 to 154 atoms): 31 to 265 s each on 16 vCPUs (AMD EPYC, Intel Xeon).", "anneals by molecular dynamics, and relaxations with a learned potential, and not DFT, 7 runs (142 to 154 atoms): 66 to 183 s each on one shared H100.", "r²SCAN+rVV10 single point, with a search for lower electronic states, 15 runs (128 to 154 atoms): 69 to 243 s each on 16 vCPUs (AMD EPYC, Intel Xeon).", "r²SCAN+rVV10 search for a saddle in the DFT code, with the learned potential PET-MAD choosing the steps, 6 runs (142 to 154 atoms): 67 to 392 s each on 16 vCPUs (AMD EPYC, Intel Xeon).", "rev-vdW-DF2 single point, with a search for lower electronic states, 2 runs (137 to 149 atoms): 41 to 65 s each on 16 vCPUs (AMD EPYC).", "optB88-vdW single point, with a search for lower electronic states, 2 runs (137 to 149 atoms): 66 to 97 s each on 16 vCPUs (Intel Xeon).", "HSE06-D3(BJ) single point, with a search for lower electronic states, 2 runs (137 to 149 atoms): 13 to 16 s each on one H200.", "ωB97M-V single point, with a search for lower electronic states (149 atoms): 30 s on one H100.", "rev-vdW-DF2 single point of a molecule in the DFT code, with a search for lower electronic states, 3 runs (2 to 14 atoms): 26 to 157 s each on 8 vCPUs (AMD EPYC, Intel Xeon).", "optB88-vdW single point of a molecule in the DFT code, with a search for lower electronic states, 3 runs (2 to 14 atoms): 15 to 45 s each on 8 vCPUs (AMD EPYC, Intel Xeon).", "HSE06-D3(BJ) single point of a molecule in the DFT code, with a search for lower electronic states, 3 runs (2 to 14 atoms): 53 to 205 s each on 8 vCPUs (Intel Xeon).", "ωB97M-V single point of a molecule in the DFT code, with a search for lower electronic states, 3 runs (2 to 14 atoms): 38 to 99 s each on 8 vCPUs (AMD EPYC).", "rev-vdW-DF2 single points on 6 structures in the DFT code, with a search for lower electronic states (154 atoms): 706 s on 16 vCPUs (Intel Xeon).", "optB88-vdW single points on 6 structures in the DFT code, with a search for lower electronic states (154 atoms): 987 s on 16 vCPUs (Intel Xeon).", "HSE06-D3(BJ) single points on 6 structures in the DFT code, with a search for lower electronic states (154 atoms): 83 s on one H100.", "ωB97M-V single points on 6 structures in the DFT code, with a search for lower electronic states (154 atoms): 3,362 s on 16 vCPUs (AMD EPYC).", "r²SCAN+rVV10 force constants by finite differences in the DFT code, 4 runs (137 to 154 atoms): 153 to 1,487 s each on 16 vCPUs (AMD EPYC, Intel Xeon).", "r²SCAN+rVV10 force constants by finite differences in the DFT code (5 atoms): 104 s on 8 vCPUs (AMD EPYC).", "ωB97M-V single point, with a search for lower electronic states (137 atoms): 24 s on one H200.", "rev-vdW-DF2 single points on 7 structures in the DFT code, with a search for lower electronic states (142 atoms): 315 s on 16 vCPUs (AMD EPYC).", "optB88-vdW single points on 7 structures in the DFT code, with a search for lower electronic states (142 atoms): 436 s on 16 vCPUs (Intel Xeon).", "HSE06-D3(BJ) single points on 7 structures in the DFT code, with a search for lower electronic states (142 atoms): 113 s on one H100.", "ωB97M-V single points on 7 structures in the DFT code, with a search for lower electronic states (142 atoms): 295 s on one H100."]}